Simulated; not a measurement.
{"formula": "Cs2CuBr4", "space_group": "Pnma", "property": "Bader charges", "method": {"name": "r²SCAN+U+rVV10 (U = 3 eV on Cu), with Bader's analysis of the density", "program": "our DFT code", "known_error": "In our tests on over 100 crystals, our DFT code's and VASP's mean charges of an element differed by 0.01 e in the median, and by about 0.3 e at most, in perchlorates, where our DFT code's match a calculation with all the electrons."}, "notes": ["A Bader charge is not an oxidation state: in a salt it's usually smaller, and in an alloy it also counts how the atoms share the space.", "Our own script averages the atoms' charges, and gives any maximum of the density on a bond between two like atoms of a non-metal or metalloid to those atoms.", "The remaining notes are on the crystal's structure and ground state.", "In our tests on five chlorides and bromides, the gap in r²SCAN with a U was up to 1.5 eV too narrow.", "r²SCAN+U+rVV10 can choose the wrong magnetic order, or give one to a crystal that really has none."], "values": {"mean_charges_e": {"Cs": 0.85, "Cu": 0.77, "Br": -0.62}, "mean_basin_volumes_Å3": {"Cs": 38.9, "Cu": 14.1, "Br": 40.2}}, "structure": {"cell": {"a": 10.092, "b": 7.851, "c": 12.76}, "sites": [["Cs", "4c", 0.0067, 0.25, 0.1657], ["Cs", "4c", 0.1265, 0.25, 0.6076], ["Cu", "4c", 0.2299, 0.25, 0.9196], ["Br", "4c", -0.0026, 0.25, 0.8799], ["Br", "4c", 0.3474, 0.25, 0.0817], ["Br", "8d", 0.2028, 0.0183, 0.3552]], "relaxed_in": "r²SCAN+U+rVV10 (U = 3 eV on Cu)", "starting_structure": "a measured one from the Crystallography Open Database"}, "ground_state": {"method": "r²SCAN+U+rVV10", "program": "our DFT code", "energy_above_hull_meV_per_atom": 5, "magnetic_order": "antiferromagnetic"}, "run_times": {"this_property": ["Our DFT code, r²SCAN+U+rVV10 single point with Bader charges (56 atoms, 24 k-points, spin-polarised): 12 min on 16 vCPUs (AMD EPYC)."]}}